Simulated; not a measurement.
{"formula": "K2AlF5", "space_group": "P4/mmm", "property": "lattice thermal conductivity", "of": {"temperature_K": 600}, "method": {"name": "the phonons' Boltzmann equation with three-phonon, four-phonon and isotope scattering, and wave-like tunnelling between branches, on forces from r²SCAN", "program": "The DFT code, phono3py 4.13 and FourPhonon 1.3, with our own scripts for the force constants", "known_error": "In our tests near 300 K, some in PBEsol, crystals that were too anharmonic for this method or had imaginary modes came out at 0.3 to 4 times the measured value."}, "notes": ["An element's sites are numbered in the order in which the structure lists them.", "Wavevectors q are in the reciprocal axes of the conventional cell.", "The remaining notes are on the crystal's structure and ground state.", "A real form can lie above another if it is made at high pressure or temperature. DFT can also misrank two forms, as r²SCAN puts rutile above anatase, and hcp Co above bcc.", "The gap of a halide in r²SCAN is typically 25 to 35% too narrow, by our tests."], "caution": "Some of these results are doubtful; see the notes after them.", "structure": {"cell": {"a": 5.901, "c": 3.69}, "sites": [["K", "2e", 0, 0.5, 0.5], ["Al", "1a", 0, 0, 0], ["F", "1b", 0, 0, 0.5], ["F", "4j", 0.2142, 0.2142, 0]], "relaxed_in": "r²SCAN", "starting_structure": "a measured one from the Crystallography Open Database"}, "values": {"conductivity_W_per_m_K": null}, "ground_state": {"method": "r²SCAN", "program": "dft", "energy_above_hull_meV_per_atom": 10, "magnetic_order": "none"}, "notes_on_the_results": {"notes": ["The conductivity isn't settled, since at 600 K the calculated widths of its phonons are on average 20.9% of their frequencies, counting none as over 100%, and we trust this perturbation theory only up to 8%. Without four-phonon scattering, whose calculated rates are unsure once they are so high, the mean width would be 10.4%. The fitted force constants give no imaginary phonon.", "The solution itself came to 1.09 W/(m K), as a mean over directions. That and the figures below may be far off, and count as no values. In our tests, crystals that were too anharmonic mostly came out at 0.4 to 0.9 times their measured conductivities, but CuI at 4 times. The force constants were fitted to the forces in 90 randomly displaced supercells, with Born charges found by perturbation theory with r²SCAN.", "By direction, the solution came to 0.62 W/(m K) in the plane of a and b, and 2.04 along c.", "The heat capacity is 2.45 MJ/(m³ K). In displacements as large as classical thermal motion's, the cubic forces are 25% of the harmonic ones. The strongest bonds set that figure, which says little of a loosely held atom. Over all the modes, most of which carry little heat, the phonons' widths are on average 20.9% of their frequencies, and would be 10.4% without four-phonon scattering. Four-phonon collisions make 38% of the scattering of those that carry the heat.", "Half of the heat is carried by phonons below 248 cm⁻¹, and nine tenths below 516, in a spectrum that reaches 703. Half is carried by free paths of over 1.5 nm, in modes that hold 3.7% of the heat capacity. Half is carried by phonons that are faster than 2.8 km/s, and half by those that live longer than 0.36 ps. These medians follow whichever modes still carry the heat, so more scattering can raise them. Those figures are of the mean over directions. In the worst one, half of the heat is carried by modes that hold 0.55% of the heat capacity, and the carriers' velocities have a median component that way of 1.7 km/s, and their lifetimes a median of 0.96 ps. In the best, those are 3.1%, 3.0 km/s and 0.32 ps.", "By frequency, in steps of 100 cm⁻¹ from zero, the shares of the heat are 39, 8, 9, 17, 11 and 11%, with 4% above 600. By branch, counted from the lowest at each wavevector, the first 6 carry 8, 11, 17, 3, 1 and 1%, and the other 18 together 59%.", "These are the 8 modes with the largest shares of the heat on this mesh of 1,215 wavevectors, each with its number of equivalent wavevectors, its frequency, speed and lifetime, and their joint share: branch 3 at q = (0, 0, 1/15), ×2, 40 cm⁻¹, 6.5 km/s, 5.9 ps, 3.3%; branch 3 at q = (1/9, 0, 1/15), ×8, 45 cm⁻¹, 5.7 km/s, 1.7 ps, 2.7%; branch 3 at q = (1/9, 0, 0), ×4, 28 cm⁻¹, 4.3 km/s, 4.8 ps, 2.4%; branch 1 at q = (1/9, 0, 0), ×4, 12 cm⁻¹, 1.8 km/s, 15 ps, 1.4%; branch 3 at q = (1/9, 1/9, 1/15), ×8, 49 cm⁻¹, 5.3 km/s, 1.1 ps, 1.3%; branch 2 at q = (1/9, 0, 1/15), ×8, 28 cm⁻¹, 3.2 km/s, 2.7 ps, 1.3%; branch 3 at q = (1/9, 1/9, 0), ×4, 33 cm⁻¹, 3.7 km/s, 3.6 ps, 1.2%; branch 2 at q = (1/9, 1/9, 1/15), ×8, 31 cm⁻¹, 2.8 km/s, 3.6 ps, 1.2%. The modes nearest Γ also stand for the longer waves that the mesh misses, so their shares, and those of the lowest frequencies, depend on the mesh. The four-phonon rates are sampled at random, so the lifetime and share of a mode that is scattered mostly that way can be far off.", "It would be 51% higher without four-phonon scattering, the same with one isotope of each element, and 2% lower by relaxation times, which treat every collision as resisting the flow. Tunnelling between modes gives 36% of it, or 0.39 W/(m K), which is left out of the shares of the heat above. Our own correction for the longest sound waves, which phono3py's mesh samples poorly, gives 4% of the conductivity. In grains of 100 nm, whose walls scatter every phonon, it is 1.06 W/(m K), or 97% as much. That includes 0.39 W/(m K) of tunnelling, which was calculated again with the walls' scattering added to the modes' widths. Of the heat in those grains, tunnelling aside, half is carried below 266 cm⁻¹ and nine tenths below 526, and the lowest three branches carry 34%. With tunnelling, the conductivity within such a grain is 0.60 W/(m K) along a, 0.60 along b and 1.99 along c. Tunnelling isn't calculated again for the mean values without four-phonon scattering and with one isotope of each element, but is held at 0.39 W/(m K).", "By the fitted force constants, the lowest optical mode at Γ is 99 cm⁻¹, moving the atoms mostly perpendicular to c, with 82% of its kinetic energy on K and 12% on F; and the lowest mode of the waves that double the cell, at M, is 35 cm⁻¹, moving the atoms mostly perpendicular to c, with 82% of its kinetic energy on K and 18% on F (18% on F2). Under 40 cm⁻¹ the fit can be off by tens of cm⁻¹, and can hide a weak instability. A mode can be low because its atoms are heavy, so these shares needn't show which atom is held most loosely.", "At 600 K its phonons are strongly damped. Heat then also shifts their frequencies, which is left out, and can change the value by a third or more.", "A separate calculation of its harmonic spectrum, by frozen waves, found no imaginary mode at its own wavevectors.", "The remaining notes are on the crystal's structure and ground state.", "The crystal lies 10 meV per atom above another structure of this formula, one built by analogy with a form of K₂FeF₅, in space group Pnma."]}, "run_times": {"this_property": ["Drawing of randomly displaced supercells: 1 s on 4 vCPUs (Intel Xeon).", "r²SCAN single point, 90 runs: from 7 s (24 atoms, 2×2×2 k-mesh) to 20 s (40 atoms, 9 k-points) on 4 vCPUs (AMD EPYC), summing to 19 min.", "r²SCAN single point, 4 runs (40 atoms, 12 k-points): 7 to 9 s each on 16 vCPUs (AMD EPYC), summing to 31 s.", "r²SCAN DFPT permittivity and Born charges with their ground state (8 atoms, 72 k-points, further k-points of its own for the field's response): 13 s on 4 vCPUs (AMD EPYC).", "phono3py and FourPhonon, phonon Boltzmann transport with three-phonon scattering and randomly sampled four-phonon processes, after a fit of force constants to given forces (8 atoms, 1,215 three-phonon q-points): 2.4 min on 16 vCPUs (AMD EPYC).", "Together these used 2.0 vCPU-hours."]}}